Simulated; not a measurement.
{"formula": "K2N2Se", "space_group": "C2/c", "property": "relaxed structure and formation energy", "method": {"name": "r²SCAN+rVV10", "program": "dft"}, "notes": ["A learned potential took the relaxation's first steps, and DFT finished it. No distortion of lower symmetry was looked for, except any that an order of spins or orbitals brings, so the crystal may be unstable against one.", "The hull is built from a list of measured and predicted phases of these elements, in the same method. Most of those were relaxed by a learned potential and then loosely by DFT, which in a few left the potential's cell as it was.", "The formation energy is relative to bcc K, N₂ molecules and trigonal Se.", "Our list of phases has no other structure of this formula, so none was compared.", "The gap in r²SCAN+rVV10 is typically 20 to 30% too narrow, by our tests."], "values": {"formation_energy_eV_per_atom": -0.804, "energy_above_hull_meV_per_atom": 0, "cohesive_energy_eV_per_atom": 3.63, "band_gap_eV": 1.97, "gap_is_direct": false, "least_direct_gap_eV": 2.06, "density_g_per_cm3": 2.62, "volume_Å3_per_atom": 23.5, "magnetic_order": "none", "dimensions_of_bonding": 3, "is_polar": false, "nearest_neighbours_Å": {"N–N": 1.11, "K–N": 2.85, "K–Se": 3.36}, "neighbours": {"K": "4 N (1 at 2.85 and 3 at 3.20 to 3.22 Å) and 4 Se (3 at 3.36 and 1 at 3.38 Å) [3 more N at 3.57 to 3.58 Å]", "N": "1 N at 1.11 Å and 4 K (1 at 2.85 and 3 at 3.20 to 3.22 Å)", "Se": "8 K (6 at 3.36 and 2 at 3.38 Å)"}, "shortest_distances_of_other_pairs_Å": {"K–K": 3.85}, "lowest_mixture_of_other_formulas": [{"formula": "K2Se", "space_group": "Fm-3m", "share_of_atoms": 0.6, "formation_energy_eV_per_atom": -1.292, "structure_is_from": "the Materials Project"}, {"formula": "N2", "space_group": "P4_2/mnm", "share_of_atoms": 0.4, "formation_energy_eV_per_atom": -0.047, "structure_is_from": "the Materials Project"}], "energy_above_that_mixture_meV_per_atom": -10}, "structure": {"cell": {"a": 9.508, "b": 5.525, "c": 9.506, "beta": 109.75}, "sites": [["K", "8f", 0.1244, 0.2456, 0.1256], ["N", "8f", 0.2297, 0.3317, 0.5207], ["Se", "4e", 0, 0.748, 0.25]], "relaxed_in": "r²SCAN+rVV10", "before_relaxation": {"source": "a calculated one from the Alexandria database", "space_group": "C2/c", "cell": {"a": 9.754, "b": 5.64, "c": 9.741, "beta": 109.53}, "sites": [["K", "8f", 0.1249, 0.2483, 0.1249], ["N", "8f", 0.2294, 0.3315, 0.5203], ["Se", "4e", 0, 0.7503, 0.25]]}}, "notes_on_the_results": {"notes": ["No moments survive from a start with parallel spins.", "The band gap is indirect, from the zone-boundary point k = (1, 0, 0) to Γ. The least direct gap lies at Γ. Here k is in the reciprocal axes of the conventional cell."], "on_the_method": {"known_error": "On compounds with a large volume per atom in our tests, it missed measured formation enthalpies by 0.06 eV per atom and volumes by 1.7% on average. Its competing phases and elements may have used any of our builds. Put on one zero, their energies agreed within 0.13 meV per atom in nine of ten, but about one magnetic run in fifty ended in another state."}}, "run_times": {"relaxation_and_ground_state": ["The learned potential PET-MAD, first guess at the structure, which DFT may not use (10 atoms): 15 s on 4 vCPUs (Intel Xeon).", "r²SCAN+rVV10 single point (10 atoms, 32 k-points, spin-polarised): 18 s on 4 vCPUs (Intel Xeon).", "r²SCAN+rVV10 single point (10 atoms, 192 k-points): 11 s on 16 vCPUs (Intel Xeon).", "r²SCAN+rVV10 relaxation (10 atoms, 32 k-points, 5 steps): 18 s on 4 vCPUs (Intel Xeon).", "r²SCAN+rVV10 single point with band energies (10 atoms, 48 k-points, bands at 78 k-points): 7 s on 16 vCPUs (Intel Xeon).", "r²SCAN+rVV10 single point with band energies (10 atoms, 48 k-points, bands at 17 k-points): 14 s on 4 vCPUs (Intel Xeon).", "Together these used 9.1 vCPU-minutes."]}}